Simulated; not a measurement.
{"formula": "C26H20N2", "space_group": "C2", "property": "effective masses", "method": {"name": "r²SCAN+rVV10 without spin–orbit coupling or phonons, as the bare bands' conductivity masses, averaged over each edge's carriers at 300 K", "program": "The DFT code and BoltzTraP2 26.3.1"}, "notes": ["A carrier's mass is the harmonic mean over directions.", "The distance to the next band is the least at one k-point, among the states within 0.1 eV of the edge.", "Values are capped at 50 mₑ. A heavier mass is only rough, and the interpolation's noise can make it far too light.", "Coordinates of k are in the reciprocal axes of the conventional cell."], "caution": "The crystal's structure or ground state is in some doubt; see the notes after the results.", "values": {"electron_mass_mₑ": 5.9, "electron_masses_by_direction_mₑ": {"along b": 2.6, "at 6° from c": 10, "at 6° from the normal to the bc plane": 36}, "electron_density_of_states_mass_mₑ": 7.7, "effective_density_of_conduction_states_at_300_K_per_cm3": 5.3e+20, "conduction_bottom_at": "zone-boundary point k = (0.5, 0.5, −0.5)", "distance_to_the_next_conduction_band_eV": 0.4, "hole_mass_mₑ": 6.1, "hole_masses_by_direction_mₑ": {"along c": 2.2, "along b": 28, "normal to the bc plane": "over 50"}, "hole_density_of_states_mass_mₑ": 7.5, "effective_density_of_valence_states_at_300_K_per_cm3": 5.1e+20, "valence_top_at": "zone-boundary point k = (0.5, 0.5, −0.5)", "distance_to_the_next_valence_band_eV": 0.22}, "structure": {"cell": {"a": 19.692, "b": 8.742, "c": 5.22, "beta": 101.27}, "sites": [["C", "2a", 0, 0, 0], ["C", "2a", 0, 0.1608, 0], ["C", "4c", 0.0278, 0.411, 0.1238], ["C", "4c", 0.0414, 0.2494, 0.1968], ["C", "4c", 0.0425, 0.9269, 0.2148], ["C", "4c", 0.0804, 0.0137, 0.4138], ["C", "4c", 0.0809, 0.175, 0.408], ["C", "4c", 0.106, 0.6404, 0.6497], ["C", "4c", 0.1089, 0.5447, 0.4365], ["C", "4c", 0.1645, 0.666, 0.8402], ["C", "4c", 0.1723, 0.476, 0.4218], ["C", "4c", 0.2087, 0.1312, 0.9706], ["C", "4c", 0.2282, 0.5997, 0.8247], ["C", "4c", 0.2306, 0.5031, 0.6136], ["H", "4c", 0.0443, 0.8028, 0.2206], ["H", "4c", 0.057, 0.6921, 0.6663], ["H", "4c", 0.1112, 0.9558, 0.5803], ["H", "4c", 0.1124, 0.2375, 0.5667], ["H", "4c", 0.1608, 0.7395, 1.0049], ["H", "4c", 0.1622, 0.0829, 0.0232], ["H", "4c", 0.1758, 0.4042, 0.2556], ["H", "4c", 0.2009, 0.2543, 0.9394], ["H", "4c", 0.2145, 0.0838, 0.7824], ["H", "4c", 0.2208, 0.9487, 0.4016], ["N", "4c", 0.0518, 0.5362, 0.2315]], "relaxed_in": "r²SCAN+rVV10", "starting_structure": "a measured one from the Crystallography Open Database"}, "ground_state": {"method": "r²SCAN+rVV10", "program": "dft", "energy_above_hull_meV_per_atom": 180, "magnetic_order": "none"}, "notes_on_the_results": {"notes": ["Holes, whose edge lies at the zone-boundary point k = (0.5, 0.5, −0.5): 2.21 mₑ along c, 27.9 along b and 490 normal to the bc plane, with a harmonic mean of 6.12. Their density-of-states mass, with all bands and valleys, is 7.47 mₑ. At the edge's own wavevector, the next band lies 0.29 eV lower. Among the states within 0.1 eV of the edge, that vertical distance falls to about 0.22 eV.", "The remaining notes are on the crystal's structure and ground state.", "Its volume ends 8% smaller and its cell's c ends 6% shorter than in the measured structure from which it began. The calculation leaves out thermal and zero-point expansion.", "In our tests on crystals of molecules, so narrow a gap in r²SCAN+rVV10 was typically 25 to 40% narrower than HSE06's, which may itself be too narrow."], "on_the_method": {"known_error": "We have no test on crystals of molecules or on bands as narrow as its electrons' and holes', whose masses depend strongly on the functional, and whose real carriers often hop as small polarons."}}, "run_times": {"this_property": ["r²SCAN+rVV10 single point with band energies, 5 runs (48 atoms, 24 k-points): from 10 s (bands at 2 k-points) to 58 s (bands at 320 k-points) on 16 vCPUs (AMD EPYC), summing to 2.8 min.", "BoltzTraP2, band interpolation and Boltzmann transport (48 atoms, 4 bands, 235 irreducible k-points): 2 s on 4 vCPUs (AMD EPYC).", "Together these used 45 vCPU-minutes."]}}